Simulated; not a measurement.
{"material": "amorphous SiO₂/largely crystalline HfO₂ with an oxide layer of 75% Gd and 25% V", "family": "dipole layers between amorphous silica and largely crystalline hafnia", "design": {"dopant": "V", "codopant": "Gd", "share": 75}, "added_cations_1e14_per_cm2": {"Gd": 5.44, "V": 1.81}, "method": "Learned potentials made this structure. NEP89 quenched the two films, and PET-MAD relaxed them, and then, with every mass set to 25 u, melted the middle of the stack at 5000 K, held it at 3200 K for 4.5 ps, cooled it to 1400 K in 9 ps and then to 100 K, and relaxed it. r²SCAN in VASP at 420 eV (PAW, Γ point, dipole correction) then relaxed it for up to 12 steps, towards 0.12 eV/Å. Atoms tagged 0 stayed where the potentials put them, and those tagged 2 moved as one body. A threshold shift is the vacuum step of a blank, which is the same stack with a layer of HfO₂, less this stack's. The learned potential is poor for open 4f shells, so it melted Y in place of Gd, and only the DFT relaxation tells the two apart. There Gd is trivalent, with its 4f electrons held in the core, so their levels are left out of the gap. Our DFT code has no PAW file of Eu, Gd or Yb with 4f in the core, so VASP calculated these cells. The undoped ones are our DFT code's.", "check_against_measurements": "This method missed its check: for six elements, differences between mean shifts were 0.32 V off, where 0.25 was allowed and predicting no change gives 0.44. That supports a large change's direction, and not its size. The other quantities are unchecked. Measured with Gd alone, in other stacks: about −0.35 V from a cap of unknown dose, though +0.11 V without the gate's silicon overlayer (Caraveo-Frescas et al., Applied Physics Letters, 2012). No measured shift was compared for V.", "limits": "There is no silicon channel, gate metal or fixed charge, and the layer was put at the interface by hand. The potentials have no explicit long-range electrostatics. PET-MAD's energies favour large dipoles more than r²SCAN's do, so it probably exaggerates differences between layers. The slab's free faces can set its gap. The melt's height is fixed by an assumed volume for each oxide, which the added thickness mostly repeats.", "note": "This is one small glass. Its step scatters from glass to glass by 0.6 to 1.2 V, depending on the layer, so only the mean of many is a prediction. A state's shares are of its weight inside VASP's PAW spheres, and another division would give other shares.", "zero_of_the_shifts": "The blank only adds HfO₂ to HfO₂, which should shift nothing, yet its vacuum step lies 0.26 ± 0.05 V from that of the stack with no layer, for an unknown cause. So the zero of these shifts is unsure by about that much, and those from the blank were mostly more negative than the measured ones.", "threshold_shift_of_all_cells_V": {"mean": -0.349, "standard_error": 0.066, "cells": 128, "mean_from_the_stack_with_no_layer": -0.084}, "r2SCAN": {"vacuum_step_hafnia_less_silica_eV": -1.141, "slab_gap_eV": 2.333, "highest_filled_state_shares": {"O": 0.93, "Si": 0.0, "Hf": 0.04, "Gd": 0.03, "V": 0.0}, "lowest_empty_state_shares": {"O": 0.19, "Si": 0.01, "Hf": 0.02, "Gd": 0.02, "V": 0.77}, "threshold_shift_V": 0.345, "largest_force_left_eV_per_angstrom": 0.17, "dopants": {"Gd": {"effective_coordination_number": 4.85, "oxygen_bond_angstrom": 2.26, "share_of_its_oxygens_on_Si": 0.7, "share_of_its_oxygens_on_Hf": 0.22}, "V": {"effective_coordination_number": 3.87, "oxygen_bond_angstrom": 1.716, "share_of_its_oxygens_on_Si": 0.12, "share_of_its_oxygens_on_Hf": 0.62}}, "Si_O_Si_bridges": 41, "oxygens_on_one_Si": 14, "O_O_bonds": 0}, "structure_from_the_learned_potentials": {"cell_angstrom": [10.5, 10.5, 30.0], "elements": "O Si O O Si O O O Si O O O Si Si O O Si O O Si Si Si O O O O O O O Si Si O O Si O Si Si O Si O O O O O O O Si O O Si O Si O Si O Si O O O Si O O O Si O O Si Si O O O O O O Hf O O Hf O Hf O Hf O O Hf O O O O O O Hf O O Hf Hf O O Hf O Hf O O O O O O Hf Hf Hf O Hf O Hf Hf O Hf O O O O Hf O O O Hf Hf O O Hf O O O Hf O O Hf O O O Hf O O O O O O Gd Gd O V Gd O V O O O Gd O O O O O O Gd Gd", "tags": "1110100111100111100000000110110111001101000010001111101001101001000010112221222212112121221121211111221121111122211211221122122112221211122212211111111111111111111111", "positions_angstrom": [[1.351, 5.536, 14.974], [0.768, 6.446, 13.861], [5.974, 6.159, 9.353], [5.727, 4.44, 7.574], [1.275, 8.158, 11.698], [9.86, 3.636, 6.174], [4.069, 10.345, 7.912], [7.649, 7.641, 10.631], [2.144, 2.784, 13.308], [6.918, 3.911, 9.99], [9.957, 0.136, 13.037], [3.89, 1.062, 5.57], [5.192, 7.603, 6.358], [5.88, 1.422, 11.366], [0.853, 4.802, 10.181], [3.256, 5.668, 9.303], [1.69, 6.002, 9.454], [2.062, 2.992, 5.923], [9.553, 6.292, 6.332], [6.739, 4.906, 8.731], [4.602, 10.347, 6.367], [10.162, 10.208, 6.8], [0.714, 2.523, 8.11], [4.682, 3.587, 5.486], [3.867, 2.398, 7.829], [9.814, 7.143, 14.378], [2.383, 1.301, 12.596], [0.279, 1.008, 6.002], [8.971, 2.373, 9.352], [8.44, 8.64, 9.635], [3.622, 2.554, 6.209], [1.528, 7.299, 10.397], [1.865, 9.637, 11.535], [9.156, 9.539, 12.221], [6.201, 0.14, 6.535], [4.479, 6.776, 9.202], [6.47, 3.422, 16.134], [0.611, 1.329, 10.524], [4.22, 1.172, 8.854], [3.072, 0.992, 9.994], [7.399, 4.626, 5.598], [4.439, 8.884, 5.66], [8.222, 4.952, 8.045], [5.248, 6.187, 5.563], [5.554, 1.419, 9.714], [1.017, 6.368, 8.039], [5.783, 4.693, 5.981], [9.318, 7.638, 8.668], [10.499, 5.66, 12.595], [0.144, 4.403, 11.564], [10.171, 8.208, 11.966], [1.988, 0.701, 11.108], [5.593, 2.471, 19.185], [8.778, 4.847, 6.498], [5.592, 10.45, 11.915], [7.301, 9.563, 7.038], [8.658, 9.953, 6.259], [0.965, 3.318, 12.35], [3.592, 7.428, 17.138], [10.303, 7.266, 7.423], [7.51, 1.798, 11.441], [10.142, 0.188, 8.354], [4.367, 7.405, 7.728], [8.104, 2.98, 10.551], [7.586, 9.566, 8.64], [0.325, 8.695, 6.77], [10.347, 1.604, 9.121], [0.586, 2.57, 6.495], [9.065, 4.045, 11.392], [6.732, 8.081, 6.635], [8.96, 9.847, 10.63], [4.357, 7.841, 10.381], [8.872, 9.557, 22.5], [5.372, 6.834, 22.699], [1.873, 8.309, 24.085], [7.675, 8.193, 16.284], [3.614, 1.913, 24.508], [0.119, 0.472, 22.978], [5.365, 4.305, 22.502], [0.119, 5.721, 22.986], [4.948, 5.228, 18.646], [5.374, 8.308, 24.089], [3.731, 0.364, 20.71], [0.396, 3.228, 19.868], [7.12, 0.47, 22.986], [5.727, 7.925, 19.194], [7.118, 1.91, 24.514], [9.404, 2.239, 17.394], [0.122, 9.604, 24.452], [1.87, 6.834, 22.697], [5.796, 10.492, 18.655], [7.131, 8.891, 18.096], [1.869, 1.585, 22.693], [1.814, 0.757, 19.026], [8.866, 3.057, 24.09], [1.783, 9.679, 20.278], [3.713, 5.552, 20.884], [0.193, 8.351, 20.516], [9.02, 9.675, 20.4], [5.004, 4.013, 15.708], [1.866, 3.056, 24.086], [7.125, 9.604, 24.462], [0.854, 4.017, 17.152], [3.314, 3.105, 20.02], [3.622, 7.164, 24.508], [10.107, 7.195, 16.996], [9.29, 5.345, 18.66], [3.85, 1.436, 18.762], [5.287, 4.166, 20.232], [0.031, 6.932, 19.09], [0.119, 1.91, 24.51], [3.62, 5.721, 22.984], [8.871, 6.835, 22.698], [0.747, 2.31, 18.161], [1.898, 4.465, 20.42], [8.869, 1.587, 22.696], [7.387, 1.773, 18.269], [0.081, 0.332, 20.883], [3.624, 9.607, 24.46], [0.123, 7.162, 24.513], [7.068, 5.147, 20.8], [3.869, 6.787, 19.064], [5.377, 9.555, 22.504], [5.37, 1.583, 22.7], [8.152, 2.571, 19.939], [8.873, 8.308, 24.086], [7.119, 5.72, 22.987], [1.905, 5.987, 19.021], [7.434, 3.979, 14.904], [3.619, 0.471, 22.983], [7.11, 4.353, 24.463], [1.876, 9.556, 22.499], [9.939, 9.673, 15.817], [5.366, 3.058, 24.088], [7.118, 10.261, 20.925], [3.448, 8.374, 20.321], [5.24, 9.511, 20.419], [8.861, 4.307, 22.505], [7.124, 7.16, 24.514], [1.867, 4.305, 22.503], [8.871, 4.3, 20.342], [0.112, 4.352, 24.459], [3.615, 4.356, 24.46], [1.56, 2.318, 14.762], [5.22, 2.641, 12.163], [1.449, 8.63, 18.353], [1.796, 7.471, 13.094], [8.336, 6.642, 12.509], [5.811, 8.363, 11.807], [6.442, 1.818, 16.43], [9.352, 8.137, 15.835], [2.723, 4.052, 15.946], [2.821, 2.382, 17.374], [2.628, 8.858, 17.036], [0.079, 5.607, 20.878], [6.274, 6.268, 12.815], [7.921, 8.798, 12.967], [5.507, 4.266, 13.48], [3.563, 10.149, 17.481], [8.391, 10.444, 18.531], [8.544, 8.021, 19.222], [2.052, 9.13, 15.461], [7.27, 3.888, 17.496], [3.261, 3.87, 13.635], [0.967, 0.223, 14.462], [9.264, 4.381, 16.662]]}, "structure_after_r2SCAN": {"cell_angstrom": [10.5, 10.5, 30.0], "elements": "O Si O O Si O O O Si O O O Si Si O O Si O O Si Si Si O O O O O O O Si Si O O Si O Si Si O Si O O O O O O O Si O O Si O Si O Si O Si O O O Si O O O Si O O Si Si O O O O O O Hf O O Hf O Hf O Hf O O Hf O O O O O O Hf O O Hf Hf O O Hf O Hf O O O O O O Hf Hf Hf O Hf O Hf Hf O Hf O O O O Hf O O O Hf Hf O O Hf O O O Hf O O Hf O O O Hf O O O O O O Gd Gd O V Gd O V O O O Gd O O O O O O Gd Gd", "tags": "1110100111100111100000000110110111001101000010001111101001101001000010112221222212112121221121211111221121111122211211221122122112221211122212211111111111111111111111", "positions_angstrom": [[1.351, 5.547, 15.021], [0.762, 6.454, 13.907], [5.978, 6.167, 9.336], [5.727, 4.44, 7.574], [1.278, 8.176, 11.723], [9.86, 3.636, 6.174], [4.069, 10.345, 7.912], [7.615, 7.665, 10.641], [2.19, 2.808, 13.332], [6.944, 3.938, 10.006], [9.979, 0.14, 13.056], [3.89, 1.062, 5.57], [5.192, 7.603, 6.358], [5.872, 1.46, 11.349], [0.86, 4.828, 10.212], [3.254, 5.672, 9.315], [1.688, 6.024, 9.467], [2.062, 2.992, 5.923], [9.553, 6.292, 6.332], [6.739, 4.906, 8.731], [4.602, 10.347, 6.367], [10.162, 10.208, 6.8], [0.714, 2.523, 8.11], [4.682, 3.587, 5.486], [3.867, 2.398, 7.829], [9.822, 7.154, 14.446], [2.416, 1.341, 12.59], [0.279, 1.008, 6.002], [8.977, 2.378, 9.362], [8.434, 8.642, 9.642], [3.622, 2.554, 6.209], [1.533, 7.325, 10.412], [1.892, 9.652, 11.584], [9.162, 9.556, 12.238], [6.201, 0.14, 6.535], [4.479, 6.776, 9.202], [6.521, 3.381, 16.233], [0.621, 1.332, 10.523], [4.22, 1.172, 8.854], [3.082, 0.982, 9.998], [7.399, 4.626, 5.598], [4.439, 8.884, 5.66], [8.222, 4.952, 8.045], [5.248, 6.187, 5.563], [5.567, 1.431, 9.692], [1.017, 6.368, 8.039], [5.783, 4.693, 5.981], [9.318, 7.638, 8.668], [10.515, 5.669, 12.63], [0.164, 4.413, 11.597], [10.177, 8.225, 11.992], [1.999, 0.713, 11.12], [5.639, 2.513, 19.319], [8.778, 4.847, 6.498], [5.565, 10.502, 11.914], [7.301, 9.563, 7.038], [8.658, 9.953, 6.259], [0.998, 3.346, 12.394], [3.659, 7.463, 17.284], [10.303, 7.266, 7.423], [7.509, 1.809, 11.448], [10.142, 0.188, 8.354], [4.367, 7.405, 7.728], [8.118, 2.99, 10.566], [7.586, 9.566, 8.64], [0.325, 8.695, 6.77], [10.347, 1.604, 9.121], [0.586, 2.57, 6.495], [9.09, 4.031, 11.421], [6.732, 8.081, 6.635], [8.962, 9.844, 10.642], [4.372, 7.832, 10.392], [8.956, 9.604, 22.609], [5.457, 6.881, 22.808], [1.958, 8.355, 24.194], [7.722, 8.223, 16.427], [3.699, 1.959, 24.618], [0.203, 0.519, 23.088], [5.45, 4.352, 22.612], [0.204, 5.768, 23.095], [5.056, 5.301, 18.793], [5.459, 8.354, 24.199], [3.81, 0.425, 20.839], [0.462, 3.32, 19.985], [7.205, 0.517, 23.095], [5.807, 7.993, 19.339], [7.202, 1.957, 24.623], [9.463, 2.28, 17.544], [0.207, 9.65, 24.561], [1.955, 6.88, 22.806], [5.923, 10.54, 18.797], [7.227, 8.927, 18.243], [1.953, 1.631, 22.802], [1.867, 0.829, 19.189], [8.951, 3.104, 24.199], [1.862, 9.729, 20.402], [3.796, 5.612, 21.001], [0.29, 8.402, 20.624], [9.107, 9.715, 20.527], [5.044, 3.941, 15.805], [1.951, 3.103, 24.195], [7.21, 9.65, 24.571], [0.9, 4.052, 17.267], [3.369, 3.185, 20.119], [3.706, 7.211, 24.618], [10.18, 7.215, 17.094], [9.355, 5.4, 18.789], [3.881, 1.515, 18.901], [5.378, 4.222, 20.353], [0.109, 6.979, 19.211], [0.203, 1.956, 24.619], [3.704, 5.768, 23.093], [8.956, 6.881, 22.807], [0.796, 2.369, 18.299], [1.972, 4.542, 20.54], [8.954, 1.634, 22.806], [7.436, 1.801, 18.42], [0.155, 0.368, 21.01], [3.709, 9.653, 24.57], [0.208, 7.208, 24.622], [7.147, 5.21, 20.927], [3.965, 6.852, 19.211], [5.462, 9.602, 22.613], [5.455, 1.63, 22.809], [8.195, 2.665, 20.055], [8.958, 8.354, 24.196], [7.204, 5.766, 23.096], [1.986, 6.058, 19.15], [7.471, 3.929, 14.99], [3.704, 0.517, 23.092], [7.194, 4.399, 24.573], [1.961, 9.602, 22.608], [9.998, 9.681, 15.892], [5.451, 3.105, 24.198], [7.206, 10.323, 21.045], [3.524, 8.45, 20.429], [5.324, 9.59, 20.533], [8.945, 4.354, 22.615], [7.208, 7.207, 24.624], [1.951, 4.352, 22.612], [8.95, 4.369, 20.466], [0.196, 4.399, 24.569], [3.7, 4.402, 24.57], [1.624, 2.339, 14.796], [5.21, 2.707, 12.098], [1.499, 8.708, 18.458], [1.785, 7.487, 13.132], [8.342, 6.645, 12.503], [5.76, 8.386, 11.915], [6.515, 1.787, 16.581], [9.389, 8.14, 15.927], [2.765, 4.07, 16.021], [2.849, 2.404, 17.488], [2.714, 8.916, 17.176], [0.16, 5.679, 20.994], [6.278, 6.264, 12.885], [7.928, 8.813, 12.986], [5.558, 4.247, 13.55], [3.656, 10.198, 17.694], [8.477, 10.479, 18.674], [8.636, 8.063, 19.354], [2.173, 9.217, 15.584], [7.308, 3.89, 17.588], [3.298, 3.901, 13.665], [0.99, 0.247, 14.528], [9.307, 4.446, 16.757]]}, "run_times": ["melt and quench of 2 cells with the learned potential PET-MAD, 64 runs (166 atoms): 2,123 to 7,068 s each on 4 vCPUs (AMD EPYC, Intel Xeon).", "r²SCAN relaxation in VASP, 128 runs (166 atoms): 1,186 to 7,533 s each on 16 vCPUs (AMD EPYC, Intel Xeon).", "HSE06 single point in VASP, 4 runs (166 atoms): 1,596 to 2,105 s each on 16 vCPUs (AMD EPYC)."]}